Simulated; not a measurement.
{"formula": "CuBSe2", "space_group": "I-42d", "property": "thermal expansion", "method": {"name": "the quasi-harmonic approximation to first order (Grüneisen's relation), by finite displacements in r²SCAN", "program": "The DFT code for the forces and stresses, with our own scripts for the phonons and their sums", "known_error": "In our test of r²SCAN on 31 insulators without moments, mostly simple and all bonded in three dimensions, the mean coefficient near 300 K was typically 9% from the measured one, and nine in ten were within 20%, while the seven whose axes were compared, all uniaxial, were typically 1 × 10⁻⁶/K off along an axis and 4 at worst, which a crystal that expands more may exceed."}, "notes": ["The phonons are frozen waves at 3 special wavevectors, in supercells of up to 32 atoms, with the crystal pulled and pushed by up to 0.8%.", "The modes and the stiffness are kept as at 0 K, so above 300 K a real crystal's coefficient usually rises further than these do.", "The full quasi-harmonic approximation, which lets the crystal soften as it swells and here, as a simplification, takes each frequency as a straight line in the strain, tends to overshoot in insulators.", "The listed modes are at the volume of 0 K, and their Grüneisen parameters are for pressure from all sides. A single mode's is less sure than a group's, above all at a low frequency.", "Left out are defects, melting and other changes of phase, and any anharmonicity beyond the modes' shift with strain.", "A mean coefficient is over the directions, and at one temperature unless a range is named. The bulk moduli are Reuss's bound. Those at 0 and 300 K are the static lattice's at those temperatures' volumes, so they have only the softening that comes from swelling. The modes are grouped by frequency, and their Grüneisen parameters are weighted by heat capacity. Those, the thermal pressures and any compliances are at the volume of 0 K with zero-point motion, and the mean coefficient is the thermal pressure over three times the modulus there.", "Wavevectors q are in the reciprocal axes of the conventional cell.", "The remaining notes are on the crystal's structure and ground state.", "r²SCAN puts Cu's and Ag's filled d levels too high, so such a compound's gap is typically 0.6 to 1.1 eV too narrow, and can close."], "caution": "Some of these results are doubtful; see the notes after them.", "values": {"mean_linear_expansion_at_300_K_1e-6_per_K": 9.5, "expansion_by_axis_at_300_K_1e-6_per_K": {"a": 13.8, "b": 13.8, "c": 0.9}, "thermal_pressure_by_axis_at_300_K_MPa_per_K": {"a": 3.0, "b": 3.0, "c": 2.1}, "compliances_at_0_K_per_TPa": {"S11 + S12": 7.27, "S13": -3.86, "S33": 11.4}, "mean_linear_expansion_by_temperature_1e-6_per_K": {"100 K": 4.8, "200 K": 8.1, "300 K": 9.5, "400 K": 10.2, "500 K": 10.5, "700 K": 10.9, "1000 K": 11.1, "1300 K": null}, "mean_linear_expansion_from_300_to_1000_K_1e-6_per_K": 10.7, "fully_quasi_harmonic_expansion_at_300_K_1e-6_per_K": 9.9, "mean_gruneisen_parameter_at_300_K": 1.3, "mean_frequency_by_third_of_the_modes_cm-1": {"lowest": 102, "middle": 202, "highest": 467}, "gruneisen_parameter_by_third_of_the_modes": {"lowest": 0.8, "middle": 1.7, "highest": 1.5}, "part_of_mean_expansion_by_third_of_the_modes_1e-6_per_K": {"lowest": 2.3, "middle": 4.4, "highest": 2.8}, "thermal_pressure_at_300_K_MPa_per_K": 2.7, "zero_point_swelling_percent_of_volume": 0.68, "volume_at_300_K_Å3_per_atom": 17.1, "density_at_300_K_g_per_cm3": 5.64, "static_bulk_modulus_GPa": 98, "bulk_modulus_at_0_K_GPa": 95, "bulk_modulus_at_300_K_GPa": 93, "heat_capacity_at_constant_pressure_at_300_K_J_per_K_mol_atoms": 21.6, "specific_heat_at_300_K_J_per_g_K": 0.372, "calculated_wavevectors": [{"at": "q = (0, 0, 1/2)", "percent_of_zone": 25.0, "modes_as_cm-1_and_gruneisen_parameter": [[54, 0.5], [54, 0.5], [77, 1.4], [82, 0.3], [82, 0.3], [110, 1.2], [134, 1.0], [155, 1.3], [155, 1.3], [205, 1.78], [205, 1.78], [211, 1.47], [212, 2.18], [212, 2.18], [214, 1.62], [220, 1.24], [237, 1.26], [248, 1.38], [493, 1.86], [493, 1.86], [513, 1.57], [556, 1.32], [599, 1.11], [599, 1.11]]}, {"at": "q = (1/2, 0, 0)", "percent_of_zone": 50.0, "modes_as_cm-1_and_gruneisen_parameter": [[76, 0.5], [79, 0.2], [83, 0.7], [97, 0.9], [114, 1.4], [121, 1.3], [140, 1.0], [150, 1.8], [155, 1.7], [173, 1.35], [186, 2.07], [190, 1.76], [206, 1.36], [220, 1.41], [232, 1.62], [232, 1.7], [239, 1.58], [248, 1.5], [486, 1.86], [495, 1.86], [533, 1.43], [551, 1.33], [563, 1.31], [609, 1.07]]}, {"at": "q = (1/2, 1/2, 1/2)", "percent_of_zone": 25.0, "modes_as_cm-1_and_gruneisen_parameter": [[75, 0.2], [75, 0.2], [85, 0.6], [85, 0.6], [96, 0.8], [96, 0.8], [137, 0.6], [137, 0.6], [179, 1.9], [179, 1.9], [205, 2.1], [205, 2.1], [207, 2.0], [207, 2.0], [229, 1.24], [229, 1.24], [246, 1.49], [246, 1.49], [512, 1.75], [512, 1.75], [560, 1.34], [560, 1.34], [567, 1.21], [567, 1.21]]}]}, "structure": {"cell": {"a": 5.287, "c": 9.67}, "sites": [["Cu", "4a", 0, 0, 0], ["B", "4b", 0, 0, 0.5], ["Se", "8d", 0.2963, 0.25, 0.125]], "relaxed_in": "r²SCAN", "starting_structure": "a calculated one from the Materials Project"}, "ground_state": {"method": "r²SCAN", "program": "dft", "energy_above_hull_meV_per_atom": 42, "magnetic_order": "none"}, "notes_on_the_results": {"notes": ["As a check, a set that samples the zone more coarsely (2 special wavevectors, in supercells of up to 16 atoms) gives a mean coefficient of 9.3 × 10⁻⁶/K and a mean Grüneisen parameter of 1.27. Along an axis the two sets' coefficients differ by up to 0.2 × 10⁻⁶/K. Both sets were chosen by the learned potentials PET-OMAD and PET-MAD, which give 8.6 and 9.2 × 10⁻⁶/K for the mean coefficient, on structures that the potentials relaxed and DFT didn't.", "By 1300 K its length along an axis has changed by over 1.7%, beyond which this first-order theory isn't trusted. At face value, and if the crystal stays solid, its mean coefficient is 11.2 × 10⁻⁶/K at 1300 K, which isn't counted as a result.", "In the coarser set of wavevectors, the Grüneisen parameters of the groups of modes differ by up to 0.07, and their mean frequencies by up to 1%.", "No mode at these wavevectors has a negative Grüneisen parameter.", "In DFT the crystal has no imaginary mode at the wavevectors that were calculated for these numbers, near the volume that zero-point motion gives it. It is stable throughout the zone in the learned potentials PET-OMAD, PET-MAD and PET-OMat, on structures that the potentials relaxed and DFT didn't.", "A separate calculation of its harmonic spectrum, by frozen waves, found no imaginary mode at its own wavevectors."]}, "run_times": {"this_property": ["The learned potential PET-OMAD, relaxation, and quasi-harmonic phonons in supercells (8-atom unit cell): 97 s on 4 vCPUs (Intel Xeon).", "The learned potential PET-MAD, relaxation, and quasi-harmonic phonons in supercells (8-atom unit cell): 2.0 min on 4 vCPUs (Intel Xeon).", "The learned potential PET-OMat, relaxation, and quasi-harmonic phonons in supercells (8-atom unit cell): 88 s on 4 vCPUs (Intel Xeon).", "r²SCAN single point, 12 runs (8 atoms, 200 k-points): 7 to 12 s each on 4 vCPUs (AMD EPYC), summing to 1.9 min.", "r²SCAN single point, 132 runs: from 15 s (16 atoms, 90 k-points) to 73 s (32 atoms, 48 k-points) on 16 vCPUs (AMD EPYC), summing to 65 min.", "Together these used 18 vCPU-hours."]}}